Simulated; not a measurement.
{"formula": "KLuBeS3", "space_group": "Cmcm", "property": "band gap", "method": {"name": "HSE06, without phonons or spin–orbit coupling, but for the values that name the coupling", "program": "dft", "known_error": "In our tests on 150 semiconductors to which it gave 1 to 4 eV, HSE06 missed the measured gap by 0.3 eV on average, and was up to about 1 eV too narrow in ionic ones."}, "notes": ["Coordinates of k are in the reciprocal axes of the conventional cell."], "values": {"band_gap_eV": 3.59, "gap_type": "indirect", "valence_top_at": "Γ", "conduction_bottom_at": "zone-boundary point k = (0, 1, 0)", "least_direct_gap_eV": 3.68, "least_direct_gap_at": "zone-boundary point k = (0, 1, 0)", "band_gap_with_spin_orbit_eV": 3.57}, "structure": {"cell": {"a": 3.797, "b": 14.034, "c": 10.196}, "sites": [["K", "4c", 0, 0.2586, 0.25], ["Lu", "4a", 0, 0, 0], ["Be", "4c", 0, 0.5397, 0.25], ["S", "4c", 0, 0.9461, 0.25], ["S", "8f", 0, 0.3808, 0.5777]], "relaxed_in": "r²SCAN", "starting_structure": "a calculated one from the Open Quantum Materials Database"}, "ground_state": {"method": "r²SCAN", "program": "dft", "energy_above_hull_meV_per_atom": 43, "band_gap_eV": 3.0, "magnetic_order": "none"}, "notes_on_the_results": {"notes": ["The gap with spin–orbit coupling is HSE06's, less the 0.02 eV that the coupling takes from the gap in r²SCAN on this structure."]}, "run_times": {"this_property": ["HSE06 single point with band energies (12 atoms, 48 k-points, bands at 1 k-point): 20 s on 16 vCPUs (Intel Xeon).", "r²SCAN+SOC single point with band energies (12 atoms, 48 k-points, with a search for the band edges over many further k-points): 21 s on 16 vCPUs (Intel Xeon).", "Together these used 11 vCPU-minutes.", "Of these, the runs added for a study of the band edges with spin–orbit coupling (methods run: r²SCAN+SOC) used 5.6 vCPU-minutes.", "A calculation may also rest on runs that weren't added for it."]}}